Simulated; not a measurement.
{"formula": "PdSnS4", "space_group": "C2/m", "property": "relaxed structure and formation energy", "method": {"name": "r²SCAN+rVV10", "program": "dft", "known_error": "On layered crystals in our tests, it missed measured formation enthalpies by 0.08 eV per atom and volumes by 1.9% on average. Its competing phases and elements may have used any of our builds. Put on one zero, their energies agreed within 0.13 meV per atom in nine of ten, but about one magnetic run in fifty ended in another state."}, "notes": ["A learned potential took the relaxation's first steps, and DFT finished it. No distortion of lower symmetry was looked for, except any that an order of spins or orbitals brings, so the crystal may be unstable against one.", "The values with spin–orbit coupling rest on a further run, with no atom moved. All the others leave it out.", "The hull is built from a list of measured and predicted phases of these elements, in the same method. Most of those were relaxed by a learned potential and then loosely by DFT, which in a few left the potential's cell as it was.", "In our tests the cohesive energies of 22 transition metals missed by 0.4 eV per atom on average, and a compound carries its elements' errors in proportion.", "A label such as S1 counts that element's sites, in the structure's order.", "The formation energy is relative to fcc Pd (ferromagnetic in r²SCAN+rVV10, unlike the real metal; the moments lower that metal by about 10 meV per Pd atom), grey Sn and orthorhombic S₈.", "Our list of phases has no other structure of this formula, so none was compared."], "caution": "Some of these results are doubtful; see the notes after them.", "structure": {"cell": {"a": 11.286, "b": 3.605, "c": 6.189, "beta": 100.65}, "sites": [["Pd", "2a", 0, 0, 0], ["Sn", "2d", 0, 0.5, 0.5], ["S", "4i", 0.1268, 0, 0.3572], ["S", "4i", 0.3819, 0, 0.1071]], "relaxed_in": "r²SCAN+rVV10", "before_relaxation": {"source": "a calculated one from the Alexandria database", "space_group": "C2/m", "cell": {"a": 11.879, "b": 3.65, "c": 6.262, "beta": 99.7}, "sites": [["Pd", "2a", 0, 0, 0], ["Sn", "2d", 0, 0.5, 0.5], ["S", "4i", 0.1206, 0, 0.3525], ["S", "4i", 0.3884, 0, 0.1103]]}}, "values": {"formation_energy_eV_per_atom": -0.395, "energy_above_hull_meV_per_atom": 37, "cohesive_energy_eV_per_atom": 3.76, "band_gap_eV": 0.68, "gap_is_direct": false, "least_direct_gap_eV": 1.19, "density_g_per_cm3": 4.74, "volume_Å3_per_atom": 20.62, "magnetic_order": "none", "formation_energy_with_spin_orbit_eV_per_atom": -0.393, "band_gap_with_spin_orbit_eV": 0.68, "least_direct_gap_with_spin_orbit_eV": 1.19, "dimensions_of_bonding": 2, "is_polar": false, "nearest_neighbours_Å": {"Pd–S": 2.4, "Sn–S": 2.55}, "neighbours": {"Pd": "6 S (2 at 2.40 and 4 at 2.41 Å) [PdS₆ octahedron, angles 83 to 97°]", "Sn": "6 S (2 at 2.55 and 4 at 2.56 Å) [SnS₆ octahedron, angles 84 to 96°]", "S1": "1 Pd at 2.40 Å and 2 Sn at 2.56 Å", "S2": "2 Pd at 2.41 Å and 1 Sn at 2.55 Å"}, "shortest_distances_of_other_pairs_Å": {"Pd–Sn": 3.58, "Pd–Pd": 3.6, "Sn–Sn": 3.6}, "lowest_mixture_of_other_formulas": [{"formula": "PdS2", "space_group": "Pbca", "share_of_atoms": 0.5, "formation_energy_eV_per_atom": -0.343, "structure_is_from": "the Materials Project"}, {"formula": "SnS2", "space_group": "P-3m1", "share_of_atoms": 0.5, "formation_energy_eV_per_atom": -0.521, "structure_is_from": "the Materials Project"}], "energy_above_that_mixture_meV_per_atom": 37}, "notes_on_the_results": {"notes": ["With a gap as narrow as this crystal's, r²SCAN+rVV10 can put the wrong valley lowest, as it does in Ge.", "Through its 6 S, Pd shares edges with 2 Pd and 4 Sn. Through its 6 S, Sn shares edges with 4 Pd and 2 Sn.", "The strongest bonds, judged by their lengths, form layers, and the shortest contact between those is S–S at 3.51 Å.", "No moments survive from a start with parallel spins.", "The band gap is indirect, from Γ to a point near k = (0.76, 0.25, 0.22). The least direct gap lies at a point near k = (0.06, 0.13, 0.11). Here k is in the reciprocal axes of the conventional cell.", "At its size, the gap in r²SCAN+rVV10 is typically 20 to 40% too narrow, by our tests, and can be under half the real one."]}, "run_times": {"relaxation_and_ground_state": ["The learned potential PET-MAD, first guess at the structure, which DFT may not use (6 atoms): 12 s on 4 vCPUs (AMD EPYC).", "r²SCAN+rVV10 single point, 3 runs (6 atoms): from 9 s (108 k-points) to 14 s (360 k-points) on 4 vCPUs (AMD EPYC), summing to 34 s.", "r²SCAN+rVV10 relaxation, 2 runs (6 atoms): 10 s (128 k-points, 7 steps) and 11 s (300 k-points, 5 steps) on 16 vCPUs (AMD EPYC).", "r²SCAN+rVV10 single point with band energies (6 atoms, 200 k-points, bands at 283 k-points): 9 s on 16 vCPUs (AMD EPYC).", "r²SCAN+rVV10 single point with band energies (6 atoms, 200 k-points, bands at 46 k-points): 12 s on 4 vCPUs (AMD EPYC).", "r²SCAN+rVV10+SOC single point with band energies (6 atoms, 108 k-points, bands at 14 k-points): 7 s on 16 vCPUs (AMD EPYC).", "Together these used 14 vCPU-minutes."]}}